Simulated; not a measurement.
{"formula": "BaCo2(P2O7)2", "space_group": "P-1", "property": "pair of antisites", "of": {"defect": "Ba and Co on each other's sites", "charge": 0}, "method": {"name": "r²SCAN+U (U = 2.3 eV on Co) supercell, relaxed in a fixed cell", "program": "dft", "known_error": "It wasn't checked against measurement; in our tests larger cells changed it by up to 0.52 eV, and may change it by more where the two atoms aren't neighbours or leave their sites."}, "notes": ["Only the neutral defect was calculated, though in a crystal with a gap a charged one may cost less.", "The remaining notes are on the crystal's structure and ground state.", "In our tests on oxides, the gap in r²SCAN with a U missed measured ones by 0.5 eV on average, and was about as often too wide as too narrow.", "r²SCAN+U can choose the wrong magnetic order, or give one to a crystal that really has none."], "values": {"energy_to_exchange_two_nearby_atoms_eV": null}, "structure": {"cell": {"a": 6.124, "b": 6.25, "c": 7.849, "alpha": 96.1, "beta": 102.14, "gamma": 105.28}, "sites": [["Ba", "1a", 0, 0, 0], ["Co", "2i", 0.379, 0.6907, 0.2278], ["P", "2i", 0.1824, 0.4655, 0.8083], ["P", "2i", 0.4841, 0.2468, 0.3349], ["O", "2i", 0.0659, 0.6843, 0.2652], ["O", "2i", 0.2141, 0.6436, 0.9671], ["O", "2i", 0.2565, 0.5991, 0.6564], ["O", "2i", 0.3113, 0.3624, 0.2421], ["O", "2i", 0.3369, 0.3107, 0.8478], ["O", "2i", 0.4361, 0.0222, 0.2176], ["O", "2i", 0.475, 0.232, 0.5234]], "relaxed_in": "r²SCAN+U (U = 2.3 eV on Co)", "starting_structure": "a guess, made by putting other elements into another crystal's structure, and relaxing or resizing it with learned potentials"}, "ground_state": {"method": "r²SCAN+U", "program": "dft", "energy_above_hull_meV_per_atom": 13, "magnetic_order": "antiferromagnetic", "kind_of_order_is_decided_in_this_method": false}, "notes_on_the_results": {"notes": ["Its energy isn't settled. It changes how the orbitals are filled over 5.0 Å away, so the supercell has left the crystal's state. In a supercell of 126 atoms that repeats every 12.2 Å, the calculation gave 5.04 eV for the exchange of Ba–Co (3.70 Å). The cell's net moment changed by 1.95 μB. A lone swap's energy in this crystal may be very different, so nothing here counts as a value. A learned potential (PET-OMat) gave DFT its first guess."]}, "run_times": {"this_property": ["The learned potential PET-OMat, relaxations of a supercell with an antisite pair (126 atoms, 1 defect position): 2.9 min on 16 vCPUs (Intel Xeon).", "r²SCAN+U relaxation in a fixed cell, 4 runs (126 atoms, 8 k-points, spin-polarised): from 4.0 min (5 steps) to 23 min (22 steps) on 16 vCPUs (AMD EPYC), summing to 44 min.", "r²SCAN+U single point, 6 runs (spin-polarised): from 30 s (42 atoms, 24 k-points) to 5.2 min (126 atoms, 8 k-points) on 16 vCPUs (AMD EPYC), summing to 17 min.", "Together these used 17 vCPU-hours.", "Its runs, timed or not, include those on the perfect crystal."]}}